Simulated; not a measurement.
{"series": "recombinative desorption, as the crystal changes (reaction: CH₃* + H* → CH₄(g); face: (111)A-2×2; cover of the other sites: none; site: two bonded surface atoms)", "what_changes": "the crystal", "about": "These values are gathered from the members' own records, and the series may have further members that aren't given here. A pair of members is compared in the methods that have both. The methods disagree on it if two put it in opposite orders, each by more than any stated margin, and it's otherwise too close to tell if one is within that margin. Signs are counted likewise. A percentage is null where the mean size is within the margin. Agreement between methods doesn't show that they're right.", "quantities": [{"quantity": "the barrier from the lowest earlier minimum on the surface to the saddle, in eV", "methods_and_checks": ["Plane-wave PAW DFT on slabs in the DFT code, with no zero-point terms. A learned potential proposed the structures, r²SCAN+rVV10 converged them, and any other method is a single point on those. This sort of step missed our check against measurements. Against 6 measured barriers to the desorption of H₂ from Si, Ge and diamond, and of HCl and HBr from Ge, with zero-point terms added and the lowest of our mechanisms for each, r²SCAN+rVV10 was off by 0.33 eV on average (15% of their mean size), and too high in 4. On the same structures the error was 0.34 eV (15%) in HSE06-D3(BJ), 0.43 eV (19%) in rev-vdW-DF2, 0.49 eV (21%) in RPBE. Of 8 differences over 0.3 eV between those cases, r²SCAN+rVV10 had the right sign in 8, and was off by 0.63 eV (39%) on average. Most of the references rest on desorption peaks with an assumed prefactor, and are uncertain by about 15%. The largest misses, on diamond, are each for one mechanism. RPBE has no dispersion term, so can put a state that dispersion binds, as it does a large adsorbed molecule, far too high. The methods' agreement is therefore also counted without it."], "members": [{"member": "GaAs, at two bonded surface atoms (Ga–CH₃ and As–H)", "note": "Its own record lists a doubt.", "r²SCAN+rVV10": 1.5, "HSE06-D3(BJ)": 1.56, "rev-vdW-DF2": 1.36, "RPBE": 1.44, "ωB97M-V": 1.76}, {"member": "InP, at two bonded surface atoms (In–CH₃ and P–H)", "note": "Its own record lists a doubt.", "r²SCAN+rVV10": 1.7, "HSE06-D3(BJ)": 1.78, "rev-vdW-DF2": 1.61, "RPBE": 1.73, "ωB97M-V": 1.98}], "agreement": {"margin": 0.03, "all methods but RPBE": {"on_each_member's_sign": {"agree": 2, "disagree": 0}, "on_each_pair's_order": {"agree": 1, "disagree": 0}}, "all methods": {"on_each_member's_sign": {"agree": 2, "disagree": 0}, "on_each_pair's_order": {"agree": 1, "disagree": 0}}, "HSE06-D3(BJ) against r²SCAN+rVV10": {"on_each_member's_sign": {"agree": 2, "disagree": 0}, "on_each_pair's_order": {"agree": 1, "disagree": 0}, "mean_difference": 0.07, "mean_absolute_difference_as_percent_of_the_mean_size": 4.4, "mean_absolute_difference_in_changes_between_members_as_percent_of_their_mean_size": 10.0}, "rev-vdW-DF2 against r²SCAN+rVV10": {"on_each_member's_sign": {"agree": 2, "disagree": 0}, "on_each_pair's_order": {"agree": 1, "disagree": 0}, "mean_difference": -0.115, "mean_absolute_difference_as_percent_of_the_mean_size": 7.2, "mean_absolute_difference_in_changes_between_members_as_percent_of_their_mean_size": 25.0}, "ωB97M-V against r²SCAN+rVV10": {"on_each_member's_sign": {"agree": 2, "disagree": 0}, "on_each_pair's_order": {"agree": 1, "disagree": 0}, "mean_difference": 0.27, "mean_absolute_difference_as_percent_of_the_mean_size": 16.9, "mean_absolute_difference_in_changes_between_members_as_percent_of_their_mean_size": 10.0}, "RPBE against r²SCAN+rVV10": {"on_each_member's_sign": {"agree": 2, "disagree": 0}, "on_each_pair's_order": {"agree": 1, "disagree": 0}, "mean_difference": -0.015, "mean_absolute_difference_as_percent_of_the_mean_size": 2.8, "mean_absolute_difference_in_changes_between_members_as_percent_of_their_mean_size": 45.0}}}, {"quantity": "the largest rise on the whole way from the reactants to the products, any desorption included, in eV", "methods_and_checks": ["Plane-wave PAW DFT on slabs in the DFT code, with no zero-point terms. A learned potential proposed the structures, r²SCAN+rVV10 converged them, and any other method is a single point on those. This sort of step missed our check against measurements. Against 6 measured barriers to the desorption of H₂ from Si, Ge and diamond, and of HCl and HBr from Ge, with zero-point terms added and the lowest of our mechanisms for each, r²SCAN+rVV10 was off by 0.33 eV on average (15% of their mean size), and too high in 4. On the same structures the error was 0.34 eV (15%) in HSE06-D3(BJ), 0.43 eV (19%) in rev-vdW-DF2, 0.49 eV (21%) in RPBE. Of 8 differences over 0.3 eV between those cases, r²SCAN+rVV10 had the right sign in 8, and was off by 0.63 eV (39%) on average. Most of the references rest on desorption peaks with an assumed prefactor, and are uncertain by about 15%. The largest misses, on diamond, are each for one mechanism. RPBE has no dispersion term, so can put a state that dispersion binds, as it does a large adsorbed molecule, far too high. The methods' agreement is therefore also counted without it."], "members": [{"member": "GaAs, at two bonded surface atoms (Ga–CH₃ and As–H)", "note": "Its own record lists a doubt.", "r²SCAN+rVV10": 1.5, "HSE06-D3(BJ)": 1.56, "rev-vdW-DF2": 1.36, "RPBE": 1.44, "ωB97M-V": 1.76}, {"member": "InP, at two bonded surface atoms (In–CH₃ and P–H)", "note": "Its own record lists a doubt.", "r²SCAN+rVV10": 1.7, "HSE06-D3(BJ)": 1.78, "rev-vdW-DF2": 1.61, "RPBE": 1.73, "ωB97M-V": 1.98}], "agreement": {"margin": 0.03, "all methods but RPBE": {"on_each_member's_sign": {"agree": 2, "disagree": 0}, "on_each_pair's_order": {"agree": 1, "disagree": 0}}, "all methods": {"on_each_member's_sign": {"agree": 2, "disagree": 0}, "on_each_pair's_order": {"agree": 1, "disagree": 0}}, "HSE06-D3(BJ) against r²SCAN+rVV10": {"on_each_member's_sign": {"agree": 2, "disagree": 0}, "on_each_pair's_order": {"agree": 1, "disagree": 0}, "mean_difference": 0.07, "mean_absolute_difference_as_percent_of_the_mean_size": 4.4, "mean_absolute_difference_in_changes_between_members_as_percent_of_their_mean_size": 10.0}, "rev-vdW-DF2 against r²SCAN+rVV10": {"on_each_member's_sign": {"agree": 2, "disagree": 0}, "on_each_pair's_order": {"agree": 1, "disagree": 0}, "mean_difference": -0.115, "mean_absolute_difference_as_percent_of_the_mean_size": 7.2, "mean_absolute_difference_in_changes_between_members_as_percent_of_their_mean_size": 25.0}, "ωB97M-V against r²SCAN+rVV10": {"on_each_member's_sign": {"agree": 2, "disagree": 0}, "on_each_pair's_order": {"agree": 1, "disagree": 0}, "mean_difference": 0.27, "mean_absolute_difference_as_percent_of_the_mean_size": 16.9, "mean_absolute_difference_in_changes_between_members_as_percent_of_their_mean_size": 10.0}, "RPBE against r²SCAN+rVV10": {"on_each_member's_sign": {"agree": 2, "disagree": 0}, "on_each_pair's_order": {"agree": 1, "disagree": 0}, "mean_difference": -0.015, "mean_absolute_difference_as_percent_of_the_mean_size": 2.8, "mean_absolute_difference_in_changes_between_members_as_percent_of_their_mean_size": 45.0}}}, {"quantity": "the reaction energy, in eV", "methods_and_checks": ["Plane-wave PAW DFT on slabs in the DFT code, with no zero-point terms. A learned potential proposed the structures, r²SCAN+rVV10 converged them, and any other method is a single point on those. This sort of step missed our check against measurements. Against 6 measured barriers to the desorption of H₂ from Si, Ge and diamond, and of HCl and HBr from Ge, with zero-point terms added and the lowest of our mechanisms for each, r²SCAN+rVV10 was off by 0.33 eV on average (15% of their mean size), and too high in 4. On the same structures the error was 0.34 eV (15%) in HSE06-D3(BJ), 0.43 eV (19%) in rev-vdW-DF2, 0.49 eV (21%) in RPBE. Of 8 differences over 0.3 eV between those cases, r²SCAN+rVV10 had the right sign in 8, and was off by 0.63 eV (39%) on average. Most of the references rest on desorption peaks with an assumed prefactor, and are uncertain by about 15%. The largest misses, on diamond, are each for one mechanism. RPBE has no dispersion term, so can put a state that dispersion binds, as it does a large adsorbed molecule, far too high. The methods' agreement is therefore also counted without it."], "members": [{"member": "GaAs, at two bonded surface atoms (Ga–CH₃ and As–H)", "note": "Its own record lists a doubt.", "r²SCAN+rVV10": -0.43, "HSE06-D3(BJ)": -0.41, "rev-vdW-DF2": -0.63, "RPBE": -0.92, "ωB97M-V": -0.42}, {"member": "InP, at two bonded surface atoms (In–CH₃ and P–H)", "note": "Its own record lists a doubt.", "r²SCAN+rVV10": -0.29, "HSE06-D3(BJ)": -0.25, "rev-vdW-DF2": -0.42, "RPBE": -0.63, "ωB97M-V": -0.25}], "agreement": {"margin": 0.03, "all methods but RPBE": {"on_each_member's_sign": {"agree": 2, "disagree": 0}, "on_each_pair's_order": {"agree": 1, "disagree": 0}}, "all methods": {"on_each_member's_sign": {"agree": 2, "disagree": 0}, "on_each_pair's_order": {"agree": 1, "disagree": 0}}, "HSE06-D3(BJ) against r²SCAN+rVV10": {"on_each_member's_sign": {"agree": 2, "disagree": 0}, "on_each_pair's_order": {"agree": 1, "disagree": 0}, "mean_difference": 0.03, "mean_absolute_difference_as_percent_of_the_mean_size": 8.3, "mean_absolute_difference_in_changes_between_members_as_percent_of_their_mean_size": 14.3}, "rev-vdW-DF2 against r²SCAN+rVV10": {"on_each_member's_sign": {"agree": 2, "disagree": 0}, "on_each_pair's_order": {"agree": 1, "disagree": 0}, "mean_difference": -0.165, "mean_absolute_difference_as_percent_of_the_mean_size": 45.8, "mean_absolute_difference_in_changes_between_members_as_percent_of_their_mean_size": 50.0}, "ωB97M-V against r²SCAN+rVV10": {"on_each_member's_sign": {"agree": 2, "disagree": 0}, "on_each_pair's_order": {"agree": 1, "disagree": 0}, "mean_difference": 0.025, "mean_absolute_difference_as_percent_of_the_mean_size": 6.9, "mean_absolute_difference_in_changes_between_members_as_percent_of_their_mean_size": 21.4}, "RPBE against r²SCAN+rVV10": {"on_each_member's_sign": {"agree": 2, "disagree": 0}, "on_each_pair's_order": {"agree": 1, "disagree": 0}, "mean_difference": -0.415, "mean_absolute_difference_as_percent_of_the_mean_size": 115.3, "mean_absolute_difference_in_changes_between_members_as_percent_of_their_mean_size": 107.1}}}]}